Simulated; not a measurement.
{"formula": "Hf4PdZn3", "space_group": "P4/mmm", "property": "plasma frequency and Fermi velocity", "method": {"name": "r²SCAN", "program": "The DFT code and BoltzTraP2 26.3.1", "known_error": "In our tests on 28 metals, its plasma frequencies missed the measured ones by 13% in the median and were mostly too high, most of all in the magnets Fe and FeSn, at 1.7 and 2.6 times the measured."}, "notes": ["BoltzTraP2 interpolated the bands from 2310 irreducible k-points. The sums over the Fermi surface are at 300 K, without spin–orbit coupling. The plasma frequency is Drude's, unscreened. All electrons are taken to have one mean free path λ, which isn't calculated. Correlations that make electrons heavier are left out.", "These are the figures of the magnetic order that is given, and can change much with that order."], "caution": "The crystal's structure or ground state is in some doubt; see the notes after the results.", "structure": {"cell": {"a": 3.299, "c": 13.059}, "sites": [["Hf", "2g", 0, 0, 0.1261], ["Hf", "2g", 0, 0, 0.3758], ["Pd", "1c", 0.5, 0.5, 0], ["Zn", "1d", 0.5, 0.5, 0.5], ["Zn", "2h", 0.5, 0.5, 0.252]], "relaxed_in": "r²SCAN", "starting_structure": "a calculated one from the Alexandria database"}, "values": {"plasma_frequency_eV": 2.93, "rms_fermi_velocity_1e5_m_per_s": 3.45, "resistivity_times_mean_free_path_1e-16_ohm_m2": 22.4, "lowest_plasma_frequency_eV": 2.04, "highest_plasma_frequency_eV": 3.28, "resistivity_times_mean_free_path_along_best_axis_1e-16_ohm_m2": 18.3, "resistivity_times_mean_free_path_along_worst_axis_1e-16_ohm_m2": 40.0, "spin_polarisation_of_current_percent": -1}, "ground_state": {"method": "r²SCAN", "program": "dft", "energy_above_hull_meV_per_atom": 50, "magnetic_order": "ferromagnetic", "kind_of_order_is_decided_in_this_method": false}, "notes_on_the_results": {"notes": ["The plasma frequency is 3.28 eV in the ab plane and 2.04 along c, with a root mean square of 2.93.", "The resistivity times λ is 18.3 × 10⁻¹⁶ Ω m² in the ab plane and 40.0 along c, with a harmonic mean of 22.4.", "The mean plasma frequency is 2.06 eV for the majority spin and 2.08 eV for the minority spin, which add in squares. In these sums the two spins have 0.30 and 0.19 states per eV and atom, with root-mean-square velocities of 3.08 and 3.98 × 10⁵ m/s. With one relaxation time, the current's spin polarisation is 1%, in favour of the minority spin.", "The remaining notes are on the crystal's structure and ground state.", "The magnetic order is undecided, since the lowest states are too close to rank with confidence. DFT often gives a metal weak moments that the real one lacks, so this one's may not be real."]}, "run_times": {"this_property": ["r²SCAN single point with band energies, 11 runs (8 atoms, 676 k-points, spin-polarised): from 18 s (bands at 70 k-points) to 43 s (bands at 770 k-points) on 16 vCPUs, summing to 6.1 min.", "BoltzTraP2, band interpolation and Boltzmann transport, 5 runs (8 atoms, 11 bands): from 4 s (70 irreducible k-points) to 40 s (2,310 irreducible k-points) on 4 vCPUs (Intel Xeon), summing to 64 s.", "Together these used 1.7 vCPU-hours."]}}